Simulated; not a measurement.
{"formula": "K2TbPuTe4", "space_group": "P2/m", "property": "magnetic ground state among collinear orders", "method": {"name": "r²SCAN+rVV10", "program": "our DFT code", "known_error": "On compounds of Ce, Yb and the actinides in our tests, it told rightly whether a magnet has a net moment or is an antiferromagnet in 29 of 41, and gave moments to 30 of 43 that have no magnetic order."}, "notes": ["The moments are spins alone, and a site's is that within a sphere whose radius is about 0.4 of its atom's shortest bond.", "The values with spin–orbit coupling rest on a further run, with no atom moved and the spins started along c. All the others leave it out. That run, and the one without it on the same k-points, are VASP's in r²SCAN, since our DFT code can't add it with our PAW files that hold 4f electrons in the core. VASP's hold them there too. A small change in an actinide's spin doesn't show that the coupling matters little.", "Tb is calculated as trivalent, with its 4f electrons held in the core, so their moment and levels are left out. Its PAW file is pslibrary's, regenerated with an added f projector that was set by agreement with VASP.", "A partly filled 5f shell has several states in r²SCAN, and a calculation can end in one that is up to 0.1 eV per atom above the lowest, with another gap and another ranking of the magnetic orders.", "The moments on plutonium are the spins alone, without the orbital moment, which opposes the spin and is usually as large or larger. The real moments on plutonium, and their order, may be quite different, or they may vanish. With five 5f electrons plutonium's real moment is about 1 μB at most, and with six it is zero, so a larger spin here doesn't mean a larger real moment.", "With moments on an open 5f shell, the gap in r²SCAN+rVV10 was typically one to two thirds of HSE06's in our tests, both without spin–orbit coupling, which may narrow them.", "With spin–orbit coupling a gap in r²SCAN+rVV10 is usually too narrow, so it needn't be nearer the real one than the gap without.", "The ground state's values with spin–orbit coupling are our DFT code's without it, plus the changes that VASP finds in r²SCAN, since our DFT code can't add it with our PAW files that hold 4f electrons in the core."], "caution": "Some of these results are doubtful; see the notes after them.", "values": {"magnetic_order_without_4f_moments": "antiferromagnetic", "kind_of_order_is_decided_in_this_method": true, "net_moment_without_4f_moments_μB_per_formula_unit": 0.0, "site_moments_without_4f_moments_μB": {"Pu": [4.96, -4.96]}, "with_spin_orbit": {"sizes_of_spin_moments_without_4f_moments_μB": {"Pu": 4.8}}, "without_it_on_the_same_k_points": {"sizes_of_spin_moments_without_4f_moments_μB": {"Pu": 4.95}}, "list_of_orders": [{"order": "spins opposed in all of the Pu–Pu pairs at 4.55 Å, half at 7.81 Å and half at 8.48 Å", "energy_meV_per_magnetic_atom": -2.6}, {"order": "spins opposed in all of the Pu–Pu pairs at 4.55 Å, all at 7.81 Å and half at 8.48 Å", "energy_meV_per_magnetic_atom": -2.2}, {"order": "spins opposed in all of the Pu–Pu pairs at 4.55 Å, half at 7.81 Å and none at 8.48 Å", "energy_meV_per_magnetic_atom": -1.9}, {"order": "the ground state's order (spins opposed in all of the Pu–Pu pairs at 4.55 Å, all at 7.81 Å and all at 8.48 Å)", "energy_meV_per_magnetic_atom": -1.9}, {"order": "parallel spins", "energy_meV_per_magnetic_atom": 0}]}, "structure": {"cell": {"a": 7.871, "b": 4.513, "c": 8.475, "beta": 107.89}, "sites": [["K", "1a", 0, 0, 0], ["K", "1e", 0.5, 0.5, 0], ["Tb", "1f", 0, 0.5, 0.5], ["Pu", "1g", 0.5, 0, 0.5], ["Te", "2m", 0.2329, 0, 0.7127], ["Te", "2n", 0.2572, 0.5, 0.2861]], "relaxed_in": "r²SCAN+rVV10", "starting_structure": "a calculated one from the Alexandria database"}, "ground_state": {"method": "r²SCAN+rVV10", "program": "our DFT code", "energy_above_hull_meV_per_atom": 0}, "notes_on_the_results": {"notes": ["By their coarse meshes of k-points, the list's energies can be several meV off.", "Spins are opposed in all of the Pu–Pu pairs at 4.51 Å. The spins form alternating (1 1 −1) layers, 3.7 Å apart.", "This is the lowest state found from 11 collinear starts. The list's distances and energies, per Pu, are from rougher runs with fewer k-points, on the structure relaxed from parallel spins. With the two compared states relaxed and with the full k-points, this state lies 5.2 meV per Pu below parallel spins. The order that is lowest in the list has no final run to set against this one, so the pattern of the opposed spins is in doubt. The list leaves out further states, from −1.8 up.", "The ground state's band edges weren't searched for again with spin–orbit coupling, so its gap with that may be too wide."]}}